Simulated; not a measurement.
{"formula": "LaMg9Pt2", "space_group": "I4_1/amd", "property": "orbital make-up of the electronic states", "method": {"name": "r²SCAN, with Löwdin's projections of the states", "program": "our DFT code", "known_error": "In our tests on 61 crystals, our DFT code and VASP agreed within 0.05 eV on a centre and 1 point on a share nine times in ten, but another choice of orbitals often changes a share by 10 to 60% of itself, and typically moves a centre by 0.1 eV, or by 0.3 for an early metal's d and 0.7 for a metal's p."}, "notes": ["Our DFT code projects the states on free atoms' orbitals, made orthogonal by Löwdin's method, and our own script averages over energy, so counts and shares are approximate.", "A shell's centre is the mean energy of the middle 80% of its filled states, over all its element's atoms, and its marks are the means around their 10% and 90% points. Its count includes its share of the bonds, so a formally empty shell has one too.", "Energies are from the Fermi level, and states are counted down to −12 eV, or −17 for La 5d. A shell may have gaps between its marks, so its centre is a mean and needn't be a level. Weight in a distant band can pull a mark far out, and the centre too.", "Densities of states are of both spins, and are converged to about 5%, except beside narrow peaks and in dips. Those at the Fermi level are averaged over about 0.1 eV, so beside a steep edge they take in its tail.", "The d shell of La is wide enough to take in part of the neighbours' states, so its weight in the filled states and at the Fermi level can be too high.", "The f shell of La is empty in the free atom, so its count is mixed in from other states, and its weight in the filled states and at the Fermi level depends much on the projection.", "These states are calculated without spin–orbit coupling, which would split Pt 5d."], "caution": "Some of these results are doubtful; see the notes after them.", "structure": {"origin_choice": 2, "cell": {"a": 11.637, "c": 7.535}, "sites": [["La", "4a", 0, 0.75, 0.125], ["Mg", "4b", 0, 0.25, 0.375], ["Mg", "32i", 0.1225, 0.0521, 0.1935], ["Pt", "8d", 0, 0, 0.5]], "relaxed_in": "r²SCAN", "starting_structure": "a calculated one from the Alexandria database"}, "values": {"filled_shells": {"La 5d": {"electrons_per_atom": 2.9, "centre_eV": -1.31, "lower_mark_eV": -3.8, "upper_mark_eV": -0.2}, "La 4f": {"electrons_per_atom": 0.1, "centre_eV": -0.91, "lower_mark_eV": -3.1, "upper_mark_eV": -0.1}, "Pt 5d": {"electrons_per_atom": 9.5, "centre_eV": -3.28, "lower_mark_eV": -4.1, "upper_mark_eV": -2.3}}, "states_at_the_fermi_level_per_eV_per_atom": 0.58, "mean_states_per_eV_per_atom_in_ranges_from_the_fermi_level": {"−1.5 to 0 eV": 0.43, "−0.3 to 0 eV": 0.61, "0 to 0.3 eV": 0.53, "0 to 1.5 eV": 0.54}, "shares_at_the_fermi_level_percent": {"La 5d": 22, "Pt 5d": 7, "La 4f": 2, "the rest": 69}, "states_at_the_fermi_level_per_eV_per_atom_of_its_element": {"La 5d": 1.56, "La 4f": 0.15, "Pt 5d": 0.23}}, "ground_state": {"method": "r²SCAN", "program": "our DFT code", "energy_above_hull_meV_per_atom": 44, "magnetic_order": "none"}, "notes_on_the_results": {"notes": ["Within 1.5 eV of the Fermi level the density of states, per eV and atom and averaged over about 0.1 eV, is highest (2.34) at the upper end of that range. Within 1.5 eV of the Fermi level it is lowest (0.30) at −1.20 eV.", "The rest of the states lies in shells that aren't named, such as most elements' outer s, or in no orbital, as between the atoms. At the Fermi level it is so large that the named shells are a poor description. Most metals' empty p shells aren't projected on, so their neighbours' counts and shares take in part of that weight."]}, "run_times": {"this_property": ["Our DFT code, r²SCAN single point with density of states (24 atoms, 6×6×6 k-mesh, 11×11×11 k-mesh for the density of states): 89 s on 16 vCPUs (Intel Xeon)."]}}